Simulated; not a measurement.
{"formula": "RbRhUS3", "space_group": "Cmcm", "property": "electric field gradients and quadrupole couplings", "method": {"name": "r²SCAN", "program": "dft", "known_error": "In our tests on 74 crystals, none a known magnet or with a U, 83 quadrupole couplings lay typically 10% from the measured ones, but small ones can be far off, and in four salts with nearly degenerate d orbitals Fe's Mössbauer splittings were mostly 1.6 to 3 times too large."}, "notes": ["The gradients are for atoms at rest. Vzz is the tensor's principal value of largest size. A coupling is the size of eQVzz/h, for the isotope's tabulated quadrupole moment Q (Stone, IAEA, INDC(NDS)-0833, 2021). A site's number counts its element's sites in the structure's order.", "Spin–orbit coupling is left out, which can move the gradients at and beside U. In our tests it moved some heavy elements' by next to nothing, and Bi's in Bi₂Se₃ by over half.", "The gradients are those of the magnetic state, whose order, uneven filling of the orbitals or slight distortion can give a site a gradient or an asymmetry that the structure's symmetry forbids. Where it makes a site's atoms differ, the largest is given. An NQR line leaves out the hyperfine field of that order, which would split it.", "The remaining notes are on the crystal's structure and ground state.", "A partly filled 5f shell has several states in r²SCAN, and a calculation can end in one that is up to 0.1 eV per atom above the lowest, with another gap and another ranking of the magnetic orders.", "The ground state's moments on uranium are the spins alone, without the orbital moments that spin–orbit coupling brings. The real moments on uranium, and their order, may be quite different, or they may vanish.", "r²SCAN puts the filled 5f levels of uranium too high and the empty ones too low, which can close a gap.", "r²SCAN can give a metal moments that are too large, or that the real one lacks, and can choose the wrong order."], "caution": "Some of these results are doubtful; see the notes after them.", "structure": {"cell": {"a": 3.752, "b": 15.052, "c": 10.239}, "sites": [["Rb", "4c", 0, 0.2588, 0.25], ["Rh", "4c", 0, 0.5347, 0.25], ["U", "4a", 0, 0, 0], ["S", "4c", 0, 0.9445, 0.25], ["S", "8f", 0, 0.3767, 0.5535]], "relaxed_in": "r²SCAN", "starting_structure": "a calculated one from the Alexandria database"}, "values": {"sites": {"Rb": {"Vzz_1e21_V_per_m2": 4.37, "asymmetry": 0.3, "Vzz_axis": "along a (towards a neighbouring Rb)", "isotope": "87Rb", "quadrupole_coupling_size_MHz": 14.1, "highest_NQR_line_MHz": 7.15}, "Rh": {"Vzz_1e21_V_per_m2": -11.5, "asymmetry": 0.94}, "U": {"Vzz_1e21_V_per_m2": null}, "S1": {"Vzz_1e21_V_per_m2": 8.36, "asymmetry": 0.8, "isotope": "33S", "quadrupole_coupling_size_MHz": 14.0, "highest_NQR_line_MHz": 7.72}, "S2": {"Vzz_1e21_V_per_m2": 6.07, "asymmetry": 0.11, "isotope": "33S", "quadrupole_coupling_size_MHz": 10.2, "highest_NQR_line_MHz": 5.1}}}, "ground_state": {"method": "r²SCAN", "program": "dft", "energy_above_hull_meV_per_atom": 18, "magnetic_order": "antiferromagnetic", "kind_of_order_is_decided_in_this_method": false}, "notes_on_the_results": {"notes": ["In 10²¹ V/m², Vzz comes out as −22.4 (asymmetry 0.88) at U. That isn't given as a value, since the f shell may be partly filled, and this calculation can't be relied on for which of its orbitals are filled.", "At Rh, S1 and S2, a coarser mesh of k-points may change the gradient by up to a quarter, or by 0.04 × 10²¹ V/m² where it is small.", "Where the asymmetry is near 1, Vzz's sign and axis say little.", "The remaining notes are on the crystal's structure and ground state.", "The magnetic order is undecided, since the lowest states are too close to rank with confidence.", "Spin–orbit coupling takes the ground state's density of states at the Fermi level from 0.33 to 0.40 per eV per atom."]}, "run_times": {"this_property": ["r²SCAN single point with electric field gradients, 2 runs (12 atoms, spin-polarised): 85 s (320 k-points) and 2.8 min (800 k-points) on 16 vCPUs (AMD EPYC)."]}}